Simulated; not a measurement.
{"material": "amorphous Fe₄₆Co₃₈B₁₆", "nominal_atomic_percent": {"B": 16.0, "Co": 38.0, "Fe": 46.0}, "how_its_cells_were_made": "The learned potential PET-OMat-S 1.0 cooled 4 melts of about 100 atoms (starting temperature 2600 to 2800 K) at 72 to 78 K/ps, with its pressure corrected to DFT's, to 45% of their starting temperature, and then to 300 K in a few ps. VASP, in r²SCAN at one k-point, with collinear spin from a ferromagnetic start, then relaxed each glass's atoms and volume at 0 K. So fast a quench leaves more disorder than a real glass has, and the composition may really crystallise or unmix.", "cell": "Number 3 of 4. One cell's values scatter about the glass's.", "atoms_in_the_cell": {"B": 16, "Co": 38, "Fe": 46}, "structure": {"method": "A learned potential's quench, relaxed in r²SCAN by VASP.", "cubic_cell_side_angstrom": 10.18, "positions_angstrom": {"B": [[2.64, 5.69, 6.44], [1.36, 6.21, 2.49], [4.2, 9.64, 5.02], [3.69, 0.03, 3.47], [4.27, 1.57, 0.24], [7.29, 2.31, 2.98], [1.99, 4.04, 0.24], [10.01, 6.22, 8.76], [5.44, 9.05, 7.95], [5.14, 2.97, 7.89], [2.19, 7.36, 3.42], [0.71, 2.35, 2.78], [8.4, 1.13, 3.78], [3.32, 4.19, 5.67], [8.66, 7.23, 2.93], [8.75, 1.6, 0.61]], "Co": [[7.86, 4.06, 5.92], [0.23, 1.0, 4.29], [5.36, 3.64, 5.89], [10.02, 3.14, 1.03], [7.21, 10.16, 8.42], [9.66, 5.43, 2.44], [5.78, 9.84, 0.66], [1.44, 9.48, 0.43], [7.6, 0.67, 1.97], [3.98, 8.23, 3.45], [8.81, 7.05, 0.21], [1.82, 5.27, 8.6], [1.95, 5.5, 4.52], [3.52, 5.86, 2.65], [9.28, 0.42, 7.44], [1.62, 9.3, 3.18], [5.36, 3.46, 9.88], [0.12, 7.94, 1.77], [6.77, 4.25, 8.09], [7.58, 8.02, 4.61], [0.9, 6.72, 6.87], [7.22, 8.32, 7.0], [2.32, 0.32, 5.2], [8.11, 5.68, 4.19], [2.59, 1.59, 2.95], [7.47, 3.36, 1.28], [3.61, 9.76, 7.07], [3.92, 3.77, 3.73], [6.78, 8.16, 9.54], [4.96, 1.03, 8.57], [2.63, 7.63, 1.36], [0.12, 9.09, 5.66], [6.92, 1.97, 4.87], [2.64, 0.72, 9.03], [5.76, 0.17, 6.3], [4.28, 5.98, 5.11], [7.31, 8.33, 1.93], [6.38, 5.67, 9.99]], "Fe": [[9.52, 4.59, 7.54], [9.11, 3.21, 3.5], [6.72, 1.61, 10.08], [9.07, 9.33, 3.34], [8.9, 6.76, 6.19], [6.9, 2.01, 7.21], [3.2, 3.04, 8.99], [0.75, 3.08, 8.97], [1.37, 7.52, 9.42], [8.75, 4.73, 9.93], [8.64, 9.53, 0.31], [0.02, 0.68, 1.86], [5.35, 4.82, 1.77], [5.2, 8.04, 5.8], [1.65, 4.11, 2.43], [7.46, 5.8, 1.84], [7.87, 6.31, 8.25], [1.43, 9.17, 7.69], [5.13, 7.48, 1.22], [0.17, 7.18, 4.21], [4.19, 4.84, 7.6], [10.06, 4.71, 5.13], [5.89, 6.75, 3.53], [3.67, 5.75, 10.06], [3.63, 3.39, 1.32], [5.32, 1.82, 2.23], [0.79, 5.63, 0.54], [5.45, 6.84, 8.14], [9.36, 8.33, 8.29], [9.42, 2.32, 6.01], [3.6, 2.2, 6.71], [3.83, 8.68, 9.47], [3.56, 9.99, 1.41], [6.48, 5.95, 6.01], [8.03, 10.15, 5.54], [1.77, 2.82, 4.71], [0.1, 0.82, 9.47], [2.45, 8.0, 5.4], [1.9, 1.9, 0.76], [6.43, 4.07, 3.77], [4.54, 1.61, 4.61], [8.61, 2.51, 8.84], [6.0, 9.69, 3.61], [1.59, 3.87, 6.78], [3.24, 7.27, 7.66], [1.32, 1.4, 7.08]]}}, "density": {"method": "The volume that VASP's r²SCAN gave after the learned potential's quench.", "known_error": "Against 31 measured amorphous metals it was 3% high on average, and its root-mean-square error in a change was 9%.", "g_per_cm3": 7.84}}